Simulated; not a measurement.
{"conductor": "NiSi2 (fluorite)", "space_group": "Fm-3m (225)", "shape": "a free-standing (110) film", "atoms_in_the_bare_cut's_repeat": "Ni6Si12", "nominal_thickness_nm_at_r²SCAN's_lattice": 1.14, "series": ["The (110) films of NiSi2 (fluorite)", "Conductors' bare films of about 1.15 nm in thickness"], "about": "The ballistic conductance counts the channels that are open along the current, with the atoms at rest. It's the most that this perfect periodic structure could pass, with ideal contacts, and isn't a resistivity: a real line conducts far less once it's longer than a mean free path, and roughness can scatter its surface's states most.", "method": "Plane-wave PAW DFT in VASP, in r²SCAN, PBEsol and RPBE, at 450 eV, with the datasets Si and Ni, about 15 Å of vacuum and no dipole correction. The structure is r²SCAN's, and in PBEsol and RPBE it's scaled evenly to that method's own bulk volume, without being relaxed again. The self-consistent run, which gives the work function, has a Gaussian smearing of 0.06 eV, and k-points that span 60 Å or more. In its fixed potential we took the bands and their slopes at 348 k-points in r²SCAN, on a mesh that is 2 times as fine near the Fermi level. Our own script then continued each level linearly across its cell of that mesh, found the chemical potential at 300 K, and averaged the number of open channels over the electrons' energies. The bulk's values are calculated likewise, along the same direction. The nominal thickness is that of a layer that holds the conductor's atoms at the bulk's mean volume for an atom. The excess energy is at 0 K, over as much of the bulk crystal as its atoms make. 1 fΩ m² is 10⁻¹⁵ Ω m², and one quantum is 77.5 µS.", "structure_found_by": "It's a flat cut through the crystal. It keeps r²SCAN's bulk lattice along its plane, in the shortest repeat. PBEsol relaxed all its atoms, both as cut and from a shaken start with no symmetry. The shaken one ended no lower, to within 7 meV, so r²SCAN then relaxed the other. Longer repeats and other packings weren't searched, so it needn't be the lowest form, and a real film might reconstruct or break up. r²SCAN's relaxation has 0.1 eV of smearing, and k-points that span 40 Å or more. With those it also tried a start with parallel moments and one with mixed signs. No moment of 0.1 μB stayed that lowers the cell by 3 meV, so the final runs start with no spin.", "tests": "Our sums gave free electrons' exact conductance within 1% in one, two and three dimensions, but they can miscount at a node or a small gap, usually upwards, unless the mesh there is very fine. Several metals' bulk conductances are within about 1% of those that a second code, our DFT code, gave by another method, and CoSi's and CuAl2's within 3%. A finer mesh moved most tested bulks' by at most about 1%. In seven films, of Cu, Ru, Mo, NiAl, MoP, CoSi and NbAs, a cutoff of 600 eV, 5 Å more vacuum, denser k-points or a finer mesh for the bands moved r²SCAN's conductance by at most 1.1%, its excess energy by 0.4% and its work function by 0.03 eV (0.7%). ", "lab_check": "The conductance hasn't been checked against measurements. The work functions missed our check, on 24 clean faces of ten elements, in films of 1.5 nm or more, against Derry, Kern and Worth's recommended values (as arXiv:1902.07811 quotes them). On average r²SCAN's were 0.28 eV (5.9%) off, PBEsol's 0.20 eV (4.2%) and RPBE's 0.41 eV (8.7%), mostly too low, where our mark was 5%. Their changes between faces were 38 to 43% off, against a mark of 35%, though about 89% had the right sign.", "results": {"r²SCAN": {"ballistic_conductance_along": {"[1-10]": {"in_quanta_of_2e2_over_h_per_nm_of_width": 4.81, "per_area_of_the_cross_section_per_fOhm_m2": 0.327, "the_bulk's_per_fOhm_m2": 0.551, "over_the_bulk's": 0.592, "quanta_with_the_chemical_potential_shifted_by_eV": {"-0.2": 5.31, "-0.1": 5.21, "+0.1": 4.94, "+0.2": 5.98}, "conductivity_over_the_bulk's_if_all_states_had_one_lifetime": 0.57}, "[001]": {"in_quanta_of_2e2_over_h_per_nm_of_width": 7.33, "per_area_of_the_cross_section_per_fOhm_m2": 0.498, "the_bulk's_per_fOhm_m2": 0.522, "over_the_bulk's": 0.953, "quanta_with_the_chemical_potential_shifted_by_eV": {"-0.2": 6.15, "-0.1": 7.18, "+0.1": 7.19, "+0.2": 7.63}, "conductivity_over_the_bulk's_if_all_states_had_one_lifetime": 0.852}}, "density_of_states_at_the_chemical_potential_per_eV_and_atom_of_the_conductor": 0.214, "the_bulk's_density_of_states": 0.272, "work_function_eV": 4.62, "excess_energy_eV_per_atom": 0.171, "excess_energy_per_nominal_surface_J_m2": 1.21}, "PBEsol": {"lengths_scaled_by": 1.0016, "ballistic_conductance_along": {"[1-10]": {"in_quanta_of_2e2_over_h_per_nm_of_width": 5.62, "per_area_of_the_cross_section_per_fOhm_m2": 0.381, "the_bulk's_per_fOhm_m2": 0.584, "over_the_bulk's": 0.652, "quanta_with_the_chemical_potential_shifted_by_eV": {"-0.2": 6.2, "-0.1": 5.81, "+0.1": 5.82, "+0.2": 7.16}, "conductivity_over_the_bulk's_if_all_states_had_one_lifetime": 0.595}, "[001]": {"in_quanta_of_2e2_over_h_per_nm_of_width": 7.69, "per_area_of_the_cross_section_per_fOhm_m2": 0.521, "the_bulk's_per_fOhm_m2": 0.552, "over_the_bulk's": 0.943, "quanta_with_the_chemical_potential_shifted_by_eV": {"-0.2": 7.24, "-0.1": 7.69, "+0.1": 7.8, "+0.2": 8.2}, "conductivity_over_the_bulk's_if_all_states_had_one_lifetime": 0.828}}, "density_of_states_at_the_chemical_potential_per_eV_and_atom_of_the_conductor": 0.225, "the_bulk's_density_of_states": 0.29, "work_function_eV": 4.64, "excess_energy_eV_per_atom": 0.188, "excess_energy_per_nominal_surface_J_m2": 1.32}, "RPBE": {"lengths_scaled_by": 1.0172, "ballistic_conductance_along": {"[1-10]": {"in_quanta_of_2e2_over_h_per_nm_of_width": 5.73, "per_area_of_the_cross_section_per_fOhm_m2": 0.382, "the_bulk's_per_fOhm_m2": 0.595, "over_the_bulk's": 0.642, "quanta_with_the_chemical_potential_shifted_by_eV": {"-0.2": 6.1, "-0.1": 5.77, "+0.1": 5.55, "+0.2": 6.29}, "conductivity_over_the_bulk's_if_all_states_had_one_lifetime": 0.561}, "[001]": {"in_quanta_of_2e2_over_h_per_nm_of_width": 7.42, "per_area_of_the_cross_section_per_fOhm_m2": 0.495, "the_bulk's_per_fOhm_m2": 0.569, "over_the_bulk's": 0.87, "quanta_with_the_chemical_potential_shifted_by_eV": {"-0.2": 6.88, "-0.1": 6.96, "+0.1": 7.94, "+0.2": 8.12}, "conductivity_over_the_bulk's_if_all_states_had_one_lifetime": 0.743}}, "density_of_states_at_the_chemical_potential_per_eV_and_atom_of_the_conductor": 0.229, "the_bulk's_density_of_states": 0.3, "work_function_eV": 4.49, "excess_energy_eV_per_atom": 0.137, "excess_energy_per_nominal_surface_J_m2": 0.93}}, "agreement_on_the_conductance_per_area": {"[1-10]": {"range_across_methods_as_percent_of_their_mean": 15, "it_is": "below the bulk's in every method"}, "[001]": {"range_across_methods_as_percent_of_their_mean": 5, "it_is": "below the bulk's in every method"}}, "inside_the_film": {"about": "In r²SCAN. The shares of the conductance along [1-10] weigh each state by its projections on the atoms' spheres, which favour d orbitals.", "layers": 6, "spacings_of_the_top_layers_in_the_bulk_and_here_A": [[1.903, 1.896], [1.903, 1.915], [1.903, 1.892]], "percent_of_the_conductance_by_layer_from_the_top": [["NiSi2", 22.2], ["NiSi2", 16.1], ["NiSi2", 11.7], ["NiSi2", 11.7], ["NiSi2", 16.1], ["NiSi2", 22.2]]}, "structure_in_r²SCAN": {"repeat_A": [[3.8064, 0.0, 0.0], [0.0, 5.3831, 0.0]], "currents'_directions": {"[1-10]": [1.0, 0.0, 0.0], "[001]": [0.0, 1.0, 0.0]}, "atoms_A": [["Si", 0.0, 4.125, 7.483], ["Si", 0.0, 1.258, 7.483], ["Ni", 1.903, 2.692, 7.517], ["Si", 1.903, 1.346, 9.328], ["Si", 1.903, 4.037, 9.328], ["Ni", 0.0, 0.0, 9.513], ["Si", 0.0, 4.029, 11.333], ["Si", 0.0, 1.354, 11.333], ["Ni", 1.903, 2.692, 11.247], ["Si", 1.903, 1.338, 13.167], ["Si", 1.903, 4.045, 13.167], ["Ni", 0.0, 0.0, 13.253], ["Si", 0.0, 4.038, 15.172], ["Si", 0.0, 1.345, 15.172], ["Ni", 1.903, 2.692, 14.987], ["Si", 1.903, 1.433, 17.017], ["Si", 1.903, 3.95, 17.017], ["Ni", 0.0, 0.0, 16.983]]}, "run_times": ["r²SCAN relaxation of a bulk crystal, in VASP, 2 runs (3 atoms): 15 to 37 s each on 16 vCPUs (Intel Xeon).", "r²SCAN bands of a bulk crystal, in VASP (3 atoms): 272 s on 32 vCPUs (AMD EPYC).", "PBEsol relaxation of a bulk crystal, in VASP, 2 runs (3 atoms): 10 to 131 s each on 16 vCPUs (AMD EPYC, Intel Xeon).", "PBEsol bands of a bulk crystal, in VASP (3 atoms): 109 s on 32 vCPUs (AMD EPYC).", "RPBE relaxation of a bulk crystal, in VASP, 2 runs (3 atoms): 12 to 18 s each on 16 vCPUs (AMD EPYC).", "RPBE bands of a bulk crystal, in VASP (3 atoms): 127 s on 32 vCPUs (AMD EPYC).", "PBEsol relaxation of a film, in VASP, 2 runs (18 atoms): 164 to 609 s each on 16 vCPUs (Intel Xeon).", "r²SCAN relaxation of a film, in VASP (18 atoms): 469 s on 16 vCPUs (AMD EPYC).", "r²SCAN single point of a film, in VASP, 2 runs (18 atoms): 597 to 802 s each on 16 vCPUs (AMD EPYC).", "r²SCAN bands of a film, in VASP (18 atoms): 4,532 s on 16 vCPUs (AMD EPYC).", "r²SCAN single point of a bulk crystal, in VASP (3 atoms): 211 s on 16 vCPUs (Intel Xeon).", "PBEsol bands of a film, in VASP (18 atoms): 556 s on 16 vCPUs (Intel Xeon).", "PBEsol single point of a bulk crystal, in VASP (3 atoms): 66 s on 16 vCPUs (Intel Xeon).", "RPBE bands of a film, in VASP (18 atoms): 1,805 s on 16 vCPUs (AMD EPYC).", "RPBE single point of a bulk crystal, in VASP (3 atoms): 81 s on 16 vCPUs (AMD EPYC)."]}